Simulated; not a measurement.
{"formula": "CrAm2O4", "space_group": "I4/mmm", "property": "electric field gradients and quadrupole couplings", "method": {"name": "r²SCAN+U (U = 1 eV on Cr)", "program": "dft", "known_error": "In our tests on 74 crystals, none a known magnet or with a U, 83 quadrupole couplings lay typically 10% from the measured ones, but small ones can be far off, and in four salts with nearly degenerate d orbitals Fe's Mössbauer splittings were mostly 1.6 to 3 times too large."}, "notes": ["The gradients are for atoms at rest. Vzz is the tensor's principal value of largest size. A coupling is the size of eQVzz/h, for the isotope's tabulated quadrupole moment Q (Stone, IAEA, INDC(NDS)-0833, 2021). A site's number counts its element's sites in the structure's order.", "Spin–orbit coupling is left out, which can move the gradients at and beside Am. In our tests it moved some heavy elements' by next to nothing, and Bi's in Bi₂Se₃ by over half.", "The gradients are those of the magnetic state, whose order, uneven filling of the orbitals or slight distortion can give a site a gradient or an asymmetry that the structure's symmetry forbids. Where it makes a site's atoms differ, the largest is given. An NQR line leaves out the hyperfine field of that order, which would split it.", "The remaining notes are on the crystal's structure and ground state.", "Nearly all the compounds of Am from which the hull is built are copies of like elements' compounds, so a missing competing phase is likelier than usual.", "A partly filled 5f shell has several states in r²SCAN, and a calculation can end in one that is up to 0.1 eV per atom above the lowest, with another gap and another ranking of the magnetic orders. In our tests against measurement, r²SCAN bound trivalent americium too weakly, by about 0.8 eV for each Am atom, and tetravalent by 0.4. So it can make americium divalent where it really isn't.", "The ground state's moments on americium are the spins alone, without the orbital moments that spin–orbit coupling brings. In trivalent americium, the usual kind, the orbital moment cancels the spin, so americium may really have no moment.", "r²SCAN puts the filled 5f levels of americium too high and the empty ones too low, which can close a gap.", "r²SCAN+U can choose the wrong magnetic order, or give one to a crystal that really has none."], "caution": "Some of these results are doubtful; see the notes after them.", "values": {"sites": {"Cr": {"Vzz_1e21_V_per_m2": 2.26, "asymmetry": 0.03, "isotope": "53Cr", "quadrupole_coupling_size_MHz": 8.19, "highest_NQR_line_MHz": 4.1}, "Am": {"Vzz_1e21_V_per_m2": null}, "O1": {"Vzz_1e21_V_per_m2": 3.94, "asymmetry": 0.02, "Vzz_axis": "at right angles to c (towards a neighbouring Cr)", "isotope": "17O", "quadrupole_coupling_size_MHz": 2.44, "highest_NQR_line_MHz": 0.732}, "O2": {"Vzz_1e21_V_per_m2": 1.33, "asymmetry": 0.13, "Vzz_axis": "along c (towards a neighbouring Cr)", "isotope": "17O", "quadrupole_coupling_size_MHz": 0.825, "highest_NQR_line_MHz": 0.247}}}, "structure": {"cell": {"a": 3.868, "c": 12.095}, "sites": [["Cr", "2a", 0, 0, 0], ["Am", "4e", 0, 0, 0.3596], ["O", "4c", 0, 0.5, 0], ["O", "4e", 0, 0, 0.1676]], "relaxed_in": "r²SCAN+U (U = 1 eV on Cr)", "starting_structure": "a guess, made by putting other elements into another crystal's structure, with its cell estimated from like compounds, by learned potentials and a fit to DFT's volumes"}, "ground_state": {"method": "r²SCAN+U", "program": "dft", "energy_above_hull_meV_per_atom": 27, "magnetic_order": "antiferromagnetic", "kind_of_order_is_decided_in_this_method": false}, "notes_on_the_results": {"notes": ["In 10²¹ V/m², Vzz comes out as −15.5 (asymmetry 0.29) at Am. That isn't given as a value, since the f shell may be partly filled, and this calculation can't be relied on for which of its orbitals are filled.", "By Löwdin's projections, O1's p orbital along the axis of Vzz holds 1.60 electrons, and the two across it 1.68 each on average; O2's p orbital along the axis of Vzz holds 1.61 electrons, and the two across it 1.66 each on average. These counts move charge from anions to cations, so they compare only between sites with like neighbours, and to about 0.03 electron. In our tests an imbalance of under 0.2 electron followed the gradient poorly.", "At Cr, a coarser mesh of k-points may change the gradient by up to a quarter, or by 0.04 × 10²¹ V/m² where it is small.", "The remaining notes are on the crystal's structure and ground state.", "The lowest calculated mixture of competing phases rests on the fitted energy of Cr, with which that metal's compounds are usually off by 0.1 eV for each of its atoms, and seldom by over 0.3. Alloys and other metal-rich compounds of Cr are left out in r²SCAN+U, and one of them might lower the mixture.", "The magnetic order is undecided, since the lowest states are too close to rank with confidence.", "In its magnetic order, a distortion strains the crystal by up to 0.5%, which is averaged out in the structure that is given.", "The electrons with a U may settle in several states, and this is the lowest that a search found in this cell.", "The crystal comes out as a metal with its U, which suits insulators: a U favours moments, and an order of charges or orbitals that would open a gap can be missed.", "Spin–orbit coupling takes the ground state's density of states at the Fermi level from 0.14 to 1.63 per eV per atom. So large a change may come from a sharp peak, and is then unreliable."]}, "run_times": {"this_property": ["r²SCAN+U single point with electric field gradients, 2 runs (14 atoms, spin-polarised): 75 s (480 k-points) and 95 s (1,152 k-points) on 16 vCPUs (Intel Xeon).", "r²SCAN+U single point (14 atoms, 512 k-points, spin-polarised): 6.5 min on 16 vCPUs (Intel Xeon).", "Together these used 2.5 vCPU-hours."]}}